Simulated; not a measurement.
{"formula": "GaTaO4", "space_group": "P2/c", "property": "point defect", "of": {"defect": "W on Ta's site"}, "method": {"name": "HSE06 supercell at one k-point, with the atoms relaxed from where r²SCAN left them after a search in PBEsol, and corrected for its size, with r²SCAN's changes of energy in a larger supercell of 192 atoms", "program": "VASP 6.6.1, with our DFT code for the band gap and the permittivities, and pydefect 0.10.1 for the correction", "known_error": "Twenty donors' levels were 0.13 eV from measured ones on average, but the eight deeper than 0.1 eV were 0.3 off and the worst 1.2; those tests had no larger supercell and no relaxation in the hybrid."}, "notes": ["Charges from +1 to −3 were calculated, in a supercell of 96 atoms whose images lie 10.7 Å apart. There, at one mean-value k-point, away from Γ, VASP relaxed 26 defect structures with PBEsol, and then, with r²SCAN, the best at each charge that the defect held. A relaxation stops, often at its first step in the second functional, once it is predicted to gain under 4 meV more in the first or 8 meV in the second, and that gain is counted. One that runs out of steps may have up to 50 meV left. The size correction (after Kumagai and Oba) uses a static permittivity of 19 to 26 by axis.", "Each charge's spin was chosen at a k-point that splits degenerate levels, and in PBEsol unless another came close there, so a higher one may be the true one. Only the nearest neighbours are listed, so longer bonds may be left out.", "Spin–orbit coupling is left out, though it is strong in the 5d shell of W, so any level or spin that involves that shell is less sure.", "The remaining notes are on the crystal's structure and ground state.", "In a wide-gap oxide of Ti, V, Nb, Ta, Mo or W, the gap in r²SCAN is typically 0 to 15% below the measured edge of absorption, by our tests."], "caution": "Some of these results are doubtful; see the notes after them.", "structure": {"cell": {"a": 4.595, "b": 5.574, "c": 4.966, "beta": 90.53}, "sites": [["Ga", "2e", 0, 0.1617, 0.25], ["Ta", "2f", 0.5, 0.6797, 0.25], ["O", "4g", 0.229, 0.1139, 0.9206], ["O", "4g", 0.2718, 0.386, 0.4194]], "relaxed_in": "r²SCAN", "starting_structure": "a calculated one from the Materials Cloud three-dimensional crystals database, as copied in the data set Massive Atomic Diversity"}, "values": {"host_band_gap_eV": 5.18, "stable_charges": [1, 0, -1, -2, -3], "transition_levels": [{"charges": "+1/0", "above_valence_band_eV": 3.74, "below_conduction_band_eV": 1.44}, {"charges": "0/-1", "above_valence_band_eV": 4.25, "below_conduction_band_eV": 0.94}, {"charges": "-1/-2", "above_valence_band_eV": 4.68, "below_conduction_band_eV": 0.5}, {"charges": "-2/-3", "above_valence_band_eV": 5.01, "below_conduction_band_eV": 0.17}], "capture_of_a_carrier": {"charge_before": 0, "captures": "hole", "zero_phonon_line_eV": 3.74, "relaxation_energy_eV": 0.99, "mean_phonon_energy_meV": 84, "huang_rhys_factor": 11.7, "classical_barrier_to_nonradiative_capture_eV": 1.92, "emission_peak_if_radiative_eV": 2.75, "emission_width_at_300_K_eV": 0.71}}, "ground_state": {"method": "r²SCAN", "program": "our DFT code", "energy_above_hull_meV_per_atom": 0, "magnetic_order": "none"}, "notes_on_the_results": {"notes": ["VASP then relaxed the perfect cell and five of the defect's structures in HSE06, on the same lattice. The perfect cell's atoms moved by up to 0.01 Å, which gained 0.06 eV, and the defect's structures were given the same moves beforehand. The valence-band top is the perfect cell's highest level, moved by r²SCAN's step from its k-point to the true top. The gap of 5.18 eV is HSE06's by our DFT code on r²SCAN's structure, plus the 0.04 eV by which relaxing widened it at the cell's k-point. These values leave out spin–orbit coupling, which hardly changes the ground state's gap.", "With r²SCAN, VASP also relaxed the states that are stable or nearly so in a larger supercell, of 192 atoms whose images lie 13.5 Å apart, and corrected them likewise. That changed their energies by 0.00 eV at +1, 0.00 eV at 0, +0.01 eV at −1, +0.03 eV at −2 and +0.11 eV at −3. HSE06 wasn't run in that cell, and its energies at those charges are given the same changes.", "As the Fermi level rises through the gap, the defect's charge goes from +1 to 0, then −1, then −2, then −3. (+1/0) lies 3.74 eV above the valence-band top and 1.44 eV below the conduction-band bottom. (0/−1) lies 4.25 eV above the valence-band top and 0.94 eV below the conduction-band bottom. (−1/−2) lies 4.68 eV above the valence-band top and 0.50 eV below the conduction-band bottom. (−2/−3) lies 5.01 eV above the valence-band top and 0.17 eV below the conduction-band bottom.", "Counting from the valence-band top, the study from r²SCAN's energies, in HSE06's gap of 5.14 eV on r²SCAN's structure, has (+1/0) at 3.87 eV; (0/−1) at 4.35 eV; (−1/−2) at 4.65 eV; (−2/−3) at 5.00 eV.", "At a charge of +1, it has 6 O at 1.82 to 2.06 Å, where Ta had 6 O at 1.90 to 2.12 Å. At a charge of 0, with one unpaired electron and 86% of the atoms' spin on one W, it has 6 O at 1.87 to 2.07 Å, where Ta had 6 O at 1.90 to 2.12 Å. At a charge of −1, with two unpaired electrons and 86% of the atoms' spin on one W, it has 6 O at 1.95 to 2.08 Å, where Ta had 6 O at 1.90 to 2.12 Å. At a charge of −2, with one unpaired electron and 80% of the atoms' spin on one W, it has 6 O at 1.94 to 2.12 Å, where Ta had 6 O at 1.90 to 2.12 Å, and lies 0.3 Å off the site. At a charge of −3, it has 6 O at 2.02 to 2.11 Å, where Ta had 6 O at 1.90 to 2.12 Å, and lies 0.3 Å off the site.", "The defect's own relaxation in HSE06 gained 0.02 eV at +1, 0.00 eV at 0, 0.03 eV at −1, 0.01 eV at −2 and 0.02 eV at −3.", "At a charge of 0 the defect can capture a hole from the valence-band top, which frees 3.74 eV. The atoms then move, by 1.8 amu^½ Å in mass-weighted distance, and give 0.99 eV to phonons, so the emission peaks at 2.75 eV. Of that relaxation, 0.35 eV is the correction for the cell's size, mostly for the ions' polarisation beyond it. The motion and its forces are only those within the cell. By the forces that set off that motion, the phonons' mean energy is 84 meV, and so the Huang–Rhys factor is 12. That makes the band 0.68 eV wide at half its height in the cold, and 0.71 eV at 300 K. The two states' parabolas cross 1.9 eV up, which is the classical barrier to capture without light. Any error in HSE06's gap passes into these energies. Stiff modes rule the phonons' mean energy, so the Huang–Rhys factor is a lower bound. This isn't the light of a transition within W's own d or f shells, which wasn't calculated. In our one test, HSE06 put the emission of C in GaN 0.6 eV too low.", "Where W has a partly filled d or f shell, its levels are less sure, since its starting structures and spins come from semilocal functionals, and a hybrid too can misplace such a shell. That near the conduction-band bottom, and at so high a charge, (−2/−3) may not lie in the gap at all, given the error of the correction for the cell's size.", "In r²SCAN another spin lay about as low at a charge of −1. The hybrid may not have been run with that spin, so such a charge may be more stable than it seems here.", "In the study in r²SCAN, the last electron at a charge of −3 is bound hardly more deeply, if at all, than one that traps itself in the perfect crystal, which gains 0.27 eV with its self-interaction avoided. So it may belong or pass to the host, and that charge may not be stable. In such a compound of Ta, HSE06's gap may be too wide as well as too narrow, and the levels' depths err with it."]}, "run_times": {"this_property": ["Our DFT code, r²SCAN single point (12 atoms, 72 k-points): 7 s on 4 vCPUs (Intel Xeon 6975P-C).", "Our DFT code, HSE06 single point with band energies (12 atoms, 48 k-points, bands at 11 k-points): 92 s on 16 vCPUs (AMD EPYC).", "Our DFT code, r²SCAN single point with band energies (12 atoms, 160 k-points, bands at 4 k-points): 10 s on 4 vCPUs (AMD EPYC).", "Our DFT code, r²SCAN DFPT Γ-point phonons, permittivity and Born charges with their ground state (12 atoms, 72 k-points, further k-points of its own for the field's response): 22 s on 16 vCPUs (AMD EPYC).", "pydefect, finite-size charge corrections, 38 runs: 2 to 3 s each on 4 vCPUs, summing to 89 s.", "Its runs, timed or not, include those on the perfect crystal, and the semilocal search for the defect's structures."]}}